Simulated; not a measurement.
{"material": "amorphous Zr₀.₆Si₀.₄O₂ on GaN", "family": "amorphous insulators on GaN and silicon carbide", "design": {"channel": "GaN", "host": "Zr", "guest": "Si", "share": 0.4, "nitrogen": 0}, "what": "one cell of amorphous Zr₀.₆Si₀.₄O₂", "formula": "Zr21O70Si14", "method": "Quenched from the melt with the learned potential PET-MAD, which also gave the vibrations, and relaxed with its cell in r²SCAN (our DFT code). The gap with vibrations is from one snapshot, so its difference from the gap at rest is noisy. A gap is at Γ. It passes over one filled level for every 20 anions, and up to as many empty ones that are spread over fewer than ten atoms. The optical permittivity is from r²SCAN in VASP.", "check_against_measurements": {"summary": "Barriers for holes were compared with 18 photoemission values from three groups, mostly of simple oxides on GaN. A change of insulator within one group's values was 0.63 eV off, against 1.03 eV for predicting no change, but among the metal oxides alone it was hardly better than predicting no change. Barriers for electrons failed the same check (1.6 eV off, no better than no change), and oxynitrides, the interface's own dipole and the other properties are unchecked.", "properties": {"barrier for holes": {"bar": "missed, with an error in a change of 0.63 eV, where 0.5 was allowed and predicting no change gives 1.03", "least_change_taken_as_resolved": "0.65 eV"}}, "failed": {"barrier for electrons": "an error in a change of 1.63 eV, against a bar of 0.50 and 1.60 for predicting no change"}}, "caveats": ["The hybrid's gaps of these glasses can miss those of real films by about 2 eV either way. Silica's is 9.9 eV against a measured 8.9 (Afanas'ev and Stesmans, 2000), and MgO's barriers on GaN are 2.3 eV for holes and 0.1 for electrons, against a measured 1.2 and 2.8 (Supardan and colleagues, 2019)."], "caution": "Some of these results are doubtful; see the notes after them.", "quench_ps": 13.8, "partly_crystallised": false, "density_g_cm3": 3.739, "optical_permittivity_zz": 3.292, "gap_ev": {"r2scan": 4.658, "hse06": 5.81, "dielectric_dependent_pbe0": 7.122, "dielectric_dependent_pbe0_with_vibrations": 6.699}, "cations": {"Si": {"anions_around": 4.0, "median_bond_angstrom": 1.621}, "Zr": {"anions_around": 5.857, "median_bond_angstrom": 2.119}}, "largest_force_left_ev_angstrom": 0.037, "structure_from_learned_potential": {"lattice_angstrom": [[11.513, 0.0, 0.0], [0.0, 11.513, 0.0], [0.0, 0.0, 11.513]], "sites_fractional": [["O", 0.551, 0.5058, 0.6151], ["O", 0.5579, 0.9398, 0.8376], ["O", 0.9357, 0.1328, 0.9033], ["O", 0.8573, 0.3198, 0.0092], ["O", 0.7105, 0.4024, 0.3751], ["O", 0.1895, 0.5893, 0.6364], ["Si", 0.3804, 0.2305, 0.7793], ["Zr", 0.9542, 0.6032, 0.1986], ["Zr", 0.8117, 0.2263, 0.615], ["Si", 0.2307, 0.5682, 0.0664], ["Si", 0.6708, 0.5055, 0.2818], ["Si", 0.6383, 0.8514, 0.5019], ["Zr", 0.5726, 0.3986, 0.7606], ["O", 0.7765, 0.5952, 0.3118], ["O", 0.7057, 0.1499, 0.9378], ["O", 0.3336, 0.5728, 0.1704], ["Zr", 0.5324, 0.0735, 0.9428], ["O", 0.6006, 0.9801, 0.0688], ["O", 0.7401, 0.2159, 0.1857], ["Zr", 0.6332, 0.9194, 0.2187], ["O", 0.392, 0.827, 0.0713], ["O", 0.5101, 0.3025, 0.3009], ["Zr", 0.6905, 0.8487, 0.7821], ["Si", 0.9938, 0.1387, 0.4192], ["O", 0.8093, 0.0002, 0.2218], ["O", 0.2956, 0.7754, 0.7763], ["O", 0.9596, 0.7653, 0.2478], ["O", 0.103, 0.2225, 0.396], ["O", 0.9601, 0.1527, 0.1266], ["O", 0.0908, 0.2774, 0.9953], ["Zr", 0.4049, 0.6642, 0.8593], ["Zr", 0.0477, 0.4786, 0.6718], ["O", 0.5615, 0.0744, 0.2891], ["Zr", 0.8662, 0.4953, 0.446], ["O", 0.9521, 0.6122, 0.5546], ["O", 0.3183, 0.9918, 0.2244], ["O", 0.6451, 0.7365, 0.1412], ["O", 0.7155, 0.3459, 0.7056], ["Si", 0.1806, 0.3536, 0.9197], ["O", 0.9789, 0.4835, 0.3294], ["O", 0.2466, 0.4425, 0.0064], ["O", 0.6988, 0.895, 0.6194], ["O", 0.1805, 0.3764, 0.5956], ["Zr", 0.6919, 0.603, 0.018], ["O", 0.2086, 0.1404, 0.6197], ["O", 0.6744, 0.4584, 0.1466], ["O", 0.0028, 0.7567, 0.8988], ["Si", 0.3146, 0.9433, 0.0901], ["O", 0.9495, 0.1398, 0.5496], ["O", 0.2696, 0.8054, 0.4245], ["Si", 0.8104, 0.0808, 0.8658], ["O", 0.0822, 0.7887, 0.6414], ["O", 0.5308, 0.2211, 0.0776], ["Zr", 0.3899, 0.4293, 0.2819], ["O", 0.6189, 0.7089, 0.5182], ["O", 0.4014, 0.313, 0.6656], ["O", 0.9169, 0.3839, 0.5749], ["O", 0.7874, 0.1093, 0.7324], ["O", 0.5078, 0.6349, 0.9987], ["O", 0.5356, 0.5527, 0.2888], ["Si", 0.8532, 0.1349, 0.2114], ["O", 0.1131, 0.4169, 0.8173], ["O", 0.5084, 0.2439, 0.8415], ["O", 0.7985, 0.9431, 0.8813], ["O", 0.7647, 0.6979, 0.8843], ["O", 0.3966, 0.6538, 0.5776], ["Zr", 0.2434, 0.242, 0.487], ["Zr", 0.2484, 0.7659, 0.591], ["Zr", 0.6528, 0.2202, 0.348], ["Zr", 0.1587, 0.8299, 0.8828], ["O", 0.0162, 0.0114, 0.3643], ["O", 0.1919, 0.9131, 0.03], ["Si", 0.9619, 0.2269, 0.005], ["Zr", 0.3725, 0.9427, 0.4014], ["O", 0.4865, 0.8368, 0.2815], ["Si", 0.955, 0.7487, 0.6013], ["O", 0.7156, 0.8742, 0.3842], ["Si", 0.5351, 0.6457, 0.6116], ["O", 0.94, 0.5621, 0.7884], ["O", 0.3504, 0.1265, 0.4012], ["O", 0.3355, 0.415, 0.442], ["Si", 0.9006, 0.6866, 0.8329], ["O", 0.3028, 0.9394, 0.5954], ["O", 0.8539, 0.5863, 0.0651], ["Zr", 0.4131, 0.1603, 0.2038], ["O", 0.2524, 0.6655, 0.9651], ["O", 0.5148, 0.9148, 0.4928], ["O", 0.397, 0.5124, 0.7862], ["O", 0.5534, 0.7044, 0.7421], ["O", 0.6854, 0.1879, 0.5078], ["O", 0.172, 0.9737, 0.7859], ["Zr", 0.8997, 0.8873, 0.3437], ["O", 0.8676, 0.7616, 0.7129], ["O", 0.3751, 0.0611, 0.0337], ["O", 0.3091, 0.2983, 0.2101], ["Zr", 0.6829, 0.3072, 0.0325], ["Zr", 0.3263, 0.479, 0.6155], ["Si", 0.2585, 0.0319, 0.6928], ["O", 0.1083, 0.5847, 0.1276], ["O", 0.8778, 0.1852, 0.3427], ["O", 0.2787, 0.2695, 0.8651], ["O", 0.9072, 0.8255, 0.4992], ["O", 0.6424, 0.4489, 0.9194], ["O", 0.3712, 0.0907, 0.7623], ["Zr", 0.4717, 0.7039, 0.1672]]}, "structure_after_r2scan": {"lattice_angstrom": [[11.471, -0.145, 0.086], [-0.145, 11.387, -0.084], [0.086, -0.084, 11.661]], "sites_fractional": [["O", 0.5577, 0.5042, 0.6201], ["O", 0.558, 0.937, 0.8428], ["O", 0.935, 0.1422, 0.9], ["O", 0.8607, 0.3259, 0.0168], ["O", 0.7057, 0.4076, 0.3729], ["O", 0.1889, 0.5866, 0.6397], ["Si", 0.3806, 0.2275, 0.7798], ["Zr", 0.9548, 0.6018, 0.1957], ["Zr", 0.8075, 0.224, 0.6136], ["Si", 0.233, 0.5651, 0.0648], ["Si", 0.6702, 0.5122, 0.2822], ["Si", 0.6392, 0.8517, 0.5008], ["Zr", 0.5744, 0.4002, 0.7663], ["O", 0.7806, 0.6003, 0.3119], ["O", 0.7062, 0.1543, 0.9381], ["O", 0.3323, 0.5711, 0.1696], ["Zr", 0.533, 0.0736, 0.9477], ["O", 0.6013, 0.9843, 0.072], ["O", 0.7406, 0.2166, 0.1891], ["Zr", 0.6338, 0.9216, 0.2185], ["O", 0.3918, 0.8279, 0.0713], ["O", 0.5063, 0.3048, 0.3025], ["Zr", 0.6916, 0.8525, 0.7779], ["Si", 0.9922, 0.1398, 0.4186], ["O", 0.81, 0.9996, 0.2229], ["O", 0.2954, 0.7727, 0.7775], ["O", 0.9693, 0.7654, 0.2441], ["O", 0.1048, 0.2245, 0.4003], ["O", 0.9583, 0.1523, 0.1232], ["O", 0.0926, 0.2815, 0.9975], ["Zr", 0.4078, 0.6699, 0.8603], ["Zr", 0.0453, 0.4756, 0.6723], ["O", 0.5578, 0.0751, 0.2903], ["Zr", 0.8667, 0.4926, 0.4434], ["O", 0.9544, 0.6083, 0.553], ["O", 0.3163, 0.9898, 0.2267], ["O", 0.646, 0.7405, 0.1423], ["O", 0.7154, 0.3436, 0.7102], ["Si", 0.1804, 0.3548, 0.9152], ["O", 0.9782, 0.4828, 0.3256], ["O", 0.255, 0.4422, 0.9987], ["O", 0.6984, 0.8993, 0.617], ["O", 0.1804, 0.371, 0.6023], ["Zr", 0.6938, 0.6085, 0.0174], ["O", 0.2055, 0.1343, 0.6216], ["O", 0.676, 0.4645, 0.1484], ["O", 0.0011, 0.7551, 0.8924], ["Si", 0.3122, 0.9422, 0.0933], ["O", 0.9434, 0.1357, 0.5465], ["O", 0.2735, 0.7975, 0.4253], ["Si", 0.81, 0.085, 0.8646], ["O", 0.0836, 0.7901, 0.6295], ["O", 0.5329, 0.2226, 0.0822], ["Zr", 0.3867, 0.4307, 0.2878], ["O", 0.6221, 0.7073, 0.5177], ["O", 0.4051, 0.3109, 0.6685], ["O", 0.9142, 0.3808, 0.57], ["O", 0.784, 0.1088, 0.733], ["O", 0.5095, 0.6385, 0.9972], ["O", 0.5346, 0.5569, 0.2894], ["Si", 0.8536, 0.1367, 0.2124], ["O", 0.1099, 0.4195, 0.8189], ["O", 0.5049, 0.2451, 0.8466], ["O", 0.7998, 0.9456, 0.8807], ["O", 0.762, 0.6997, 0.8788], ["O", 0.4001, 0.6483, 0.5784], ["Zr", 0.2444, 0.2373, 0.492], ["Zr", 0.2511, 0.7615, 0.5906], ["Zr", 0.6492, 0.2245, 0.3481], ["Zr", 0.1602, 0.8271, 0.8863], ["O", 0.015, 0.0116, 0.3622], ["O", 0.1895, 0.9112, 0.0338], ["Si", 0.9622, 0.231, 0.0068], ["Zr", 0.3746, 0.9395, 0.4008], ["O", 0.4841, 0.8368, 0.2795], ["Si", 0.9552, 0.7477, 0.5945], ["O", 0.7144, 0.8755, 0.3822], ["Si", 0.5384, 0.6438, 0.6122], ["O", 0.9319, 0.5589, 0.7828], ["O", 0.3493, 0.1243, 0.4032], ["O", 0.3373, 0.4108, 0.4489], ["Si", 0.8971, 0.6865, 0.8258], ["O", 0.3038, 0.9357, 0.5966], ["O", 0.8555, 0.5971, 0.0618], ["Zr", 0.4113, 0.1608, 0.2066], ["O", 0.2546, 0.6662, 0.9678], ["O", 0.5144, 0.9108, 0.4915], ["O", 0.3988, 0.5156, 0.7881], ["O", 0.5552, 0.7076, 0.7397], ["O", 0.6829, 0.1897, 0.5043], ["O", 0.1705, 0.9687, 0.7878], ["Zr", 0.8994, 0.8835, 0.3405], ["O", 0.8687, 0.7615, 0.7075], ["O", 0.3742, 0.0619, 0.0378], ["O", 0.3072, 0.2985, 0.2128], ["Zr", 0.6857, 0.3111, 0.0376], ["Zr", 0.3267, 0.4753, 0.6215], ["Si", 0.2566, 0.0277, 0.6934], ["O", 0.1076, 0.5749, 0.1229], ["O", 0.8816, 0.1892, 0.3412], ["O", 0.2722, 0.2664, 0.8569], ["O", 0.904, 0.8187, 0.4927], ["O", 0.6454, 0.449, 0.9241], ["O", 0.3711, 0.0868, 0.7603], ["Zr", 0.4695, 0.7046, 0.1642]]}, "notes_on_the_results": {"known_limit": "Against 12 measured cases on GaN and SiC, ten of this method's conduction edges were within about 0.8 eV, as often high as low. MgO's was about 3 eV too low, and that of an oxide of Al and Ti 1.5 eV too high. So a change in the barrier for electrons between insulators was no better than predicting none. "}, "run_times": ["r²SCAN and HSE06 on the channel's crystal in our DFT code (4 atoms): 11 s on 16 vCPUs (Intel Xeon).", "melt, quench and vibrations of the glass with PET-MAD, 6 runs (105 atoms): 1,181 to 1,304 s each on 4 vCPUs (Intel Xeon).", "r²SCAN relaxation of the glass in our DFT code, 6 runs (105 atoms): 92 to 478 s each on 16 vCPUs (AMD EPYC, Intel Xeon).", "levels of the glass in our DFT code, once with HSE06 and twice with dielectric-dependent PBE0, 6 runs (105 atoms): 206 to 408 s each on 16 vCPUs (AMD EPYC, Intel Xeon).", "melt and quench of the insulator on the channel with PET-MAD, 10 runs (288 atoms): 1,072 to 1,802 s each on 16 vCPUs (AMD EPYC).", "r²SCAN relaxation of the stack in our DFT code, 10 runs (378 atoms): 328 to 845 s each on 16 vCPUs (AMD EPYC, Intel Xeon)."]}